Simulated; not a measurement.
{"formula": "NaNbS2", "space_group": "P6_3/mmc", "property": "effective masses", "method": {"name": "r²SCAN without spin–orbit coupling or phonons, as the bare bands' conductivity masses, averaged over each edge's carriers at 300 K", "program": "The DFT code and BoltzTraP2 26.3.1", "known_error": "In our tests against HSE06 with spin–orbit coupling, r²SCAN's mean masses were 8% off for the electrons of 12 semiconductors and 13% off for the holes of nine, which were mostly too light."}, "notes": ["A carrier's mass is the harmonic mean over directions.", "The distance to the next band is the least at one k-point, among the states within 0.1 eV of the edge.", "Coordinates of k are in the reciprocal axes of the conventional cell."], "values": {"electron_mass_mₑ": 0.64, "electron_masses_by_direction_mₑ": {"in the ab plane": 0.81, "along c": 0.46}, "electron_density_of_states_mass_mₑ": 2.2, "effective_density_of_conduction_states_at_300_K_per_cm3": 8e+19, "conduction_bottom_at": "near k = (0.16, 0.15, 0)", "distance_to_the_next_conduction_band_eV": 0.56, "hole_mass_mₑ": 0.66, "hole_masses_by_direction_mₑ": {"in the ab plane": 0.76, "along c": 0.52}, "hole_density_of_states_mass_mₑ": 0.66, "effective_density_of_valence_states_at_300_K_per_cm3": 1.3e+19, "valence_top_at": "Γ", "distance_to_the_next_valence_band_eV": 0.59}, "structure": {"cell": {"a": 3.416, "c": 14.148}, "sites": [["Na", "2a", 0, 0, 0], ["Nb", "2b", 0, 0, 0.25], ["S", "4f", "1/3", "2/3", 0.1402]], "relaxed_in": "r²SCAN", "starting_structure": "a measured one from the Crystallography Open Database"}, "ground_state": {"method": "r²SCAN", "program": "dft", "energy_above_hull_meV_per_atom": 0, "magnetic_order": "none"}, "notes_on_the_results": {"notes": ["The remaining notes are on the crystal's structure and ground state.", "At its size, the gap in r²SCAN is typically 20 to 40% too narrow, by our tests, and can be under half the real one."]}, "run_times": {"this_property": ["r²SCAN single point with band energies, 4 runs (8 atoms, 243 k-points): from 6 s (bands at 1 k-point) to 15 s (bands at 116 k-points) on 4 vCPUs (AMD EPYC), summing to 43 s.", "r²SCAN single point with band energies, 3 runs (8 atoms, 243 k-points): from 7 s to 9 s (both of those: bands at 320 k-points) on 16 vCPUs (AMD EPYC), summing to 24 s.", "BoltzTraP2, band interpolation and Boltzmann transport (8 atoms, 4 bands, 510 irreducible k-points): 29 s on 4 vCPUs (Intel Xeon).", "Together these used 11 vCPU-minutes."]}}